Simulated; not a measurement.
{"formula": "AlI3", "space_group": "P2_1/c", "property": "electric field gradients and quadrupole couplings", "method": {"name": "r²SCAN+rVV10", "program": "dft", "known_error": "In our tests on 74 crystals, 83 quadrupole couplings of various elements lay typically 10% from the measured ones, and within 25% four times in five, though small ones can be far off."}, "notes": ["The gradients are for atoms at rest. Vzz is the tensor's principal value of largest size. A coupling is the size of eQVzz/h, for the isotope's tabulated quadrupole moment Q (Stone, IAEA, INDC(NDS)-0833, 2021). A site's number counts its element's sites in the structure's order.", "Spin–orbit coupling is left out, which can move the gradients at and beside I. In our tests it moved some heavy elements' by next to nothing, and Bi's in Bi₂Se₃ by over half.", "The remaining notes are on the crystal's structure and ground state.", "In a crystal of molecules, the gap in r²SCAN+rVV10 was typically 35 to 45% narrower than by G₀W₀ in our tests.", "With spin–orbit coupling a gap in r²SCAN+rVV10 is usually too narrow, so it needn't be nearer the real one than the gap without."], "structure": {"cell": {"a": 9.568, "b": 6.048, "c": 11.899, "beta": 107.98}, "sites": [["Al", "4e", 0.1952, 0.0017, 0.0484], ["I", "4e", 0.0008, 0.7299, 0.3817], ["I", "4e", 0.3291, 0.2468, 0.4526], ["I", "4e", 0.3314, 0.7479, 0.7108]], "relaxed_in": "r²SCAN+rVV10", "starting_structure": "a measured one from the Crystallography Open Database"}, "values": {"sites": {"Al": {"Vzz_1e21_V_per_m2": -2.91, "asymmetry": 0.63, "isotope": "27Al", "quadrupole_coupling_size_MHz": 10.3, "highest_NQR_line_MHz": 2.9}, "I1": {"Vzz_1e21_V_per_m2": -44.0, "asymmetry": 0.13, "Vzz_axis": "at 90° to its shortest bond (to Al)", "isotope": "127I", "quadrupole_coupling_size_MHz": 732, "highest_NQR_line_MHz": 219}, "I2": {"Vzz_1e21_V_per_m2": 52.3, "asymmetry": 0.02, "Vzz_axis": "towards a neighbouring Al", "isotope": "127I", "quadrupole_coupling_size_MHz": 870, "highest_NQR_line_MHz": 261}, "I3": {"Vzz_1e21_V_per_m2": 52.1, "asymmetry": 0.01, "Vzz_axis": "towards a neighbouring Al", "isotope": "127I", "quadrupole_coupling_size_MHz": 867, "highest_NQR_line_MHz": 260}}}, "ground_state": {"method": "r²SCAN+rVV10", "program": "dft", "energy_above_hull_meV_per_atom": 0, "magnetic_order": "none"}, "notes_on_the_results": {"notes": ["By Löwdin's projections, I1's p orbital along the axis of Vzz holds 1.91 electrons, and the two across it 1.60 each on average; I2's p orbital along the axis of Vzz holds 1.50 electrons, and the two across it 1.89 each on average; I3's p orbital along the axis of Vzz holds 1.50 electrons, and the two across it 1.89 each on average. These counts move charge from anions to cations, so they compare only between sites with like neighbours, and to about 0.03 electron. In our tests such counts followed large changes of a gradient, but not always those of about 10%."]}, "run_times": {"this_property": ["r²SCAN+rVV10 single point with electric field gradients (16 atoms, 60 k-points): 27 s on 16 vCPUs (Intel Xeon).", "r²SCAN+rVV10 single point (16 atoms, 60 k-points): 27 s on 16 vCPUs (Intel Xeon).", "Together these used 14 vCPU-minutes."]}}